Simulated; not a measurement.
{"title": "PH₃(g) + CH₃* → PH₂* + CH₄(g), at a surface Ga atom on GaP(001)-2×4 with mixed dimers", "sort": "exchange with a surface group", "process": "epitaxy on GaP from the vapour, or its doping, pretreatment or contamination", "equation": "PH₃(g) + CH₃* → PH₂* + CH₄(g)", "surface": "GaP(001)-2×4 with mixed dimers: one Ga–P dimer on a whole layer of paired Ga atoms. It is clean but for the reacting site. The site is the two atoms of one dimer (Ga and P), of which the first bears CH₃ and the second H. The step takes place at the first of those two atoms. In the equation, * marks a group on the surface.", "molecules": ["phosphine"], "series": [{"series": "exchange with a surface group, as the crystal changes (reaction: PH₃(g) + CH₃* → PH₂* + CH₄(g); face: (001)-2×4 with mixed dimers; cover of the other sites: none; other atom's group: H)", "what_changes": "the crystal", "here": "GaP, at a surface Ga atom"}, {"series": "exchange with a surface group, as the reaction changes (crystal: GaP; face: (001)-2×4 with mixed dimers; cover of the other sites: none; other atom's group: H; at a surface Ga atom)", "what_changes": "the reaction", "here": "PH₃(g) + CH₃* → PH₂* + CH₄(g)"}, {"series": "exchange with a surface group, as the face changes (reaction: PH₃(g) + CH₃* → PH₂* + CH₄(g); crystal: GaP; cover of the other sites: none; other atom's group: H; at a surface Ga atom)", "what_changes": "the face", "here": "(001)-2×4 with mixed dimers"}], "method": {"slab": "The slab has 7 atomic layers, and was built at the bulk's r²SCAN+rVV10 lattice constants. Its lowest two layers are held, as is the underside's ending of H on three dangling bonds in four. The top's reconstruction and cover were chosen, and weren't tested against others. For this record DFT relaxed all but the 56 held atoms of the slab's 129 (Ga₅₀P₅₀CH₂₈), in a periodic cell of 15.38 by 15.38 Å at 90° (2.36 nm²) that is 25 Å high.", "dft": "Plane-wave PAW DFT in our DFT code, with a cutoff of 510 eV (around which the plane waves fade out), the single k-point (0.25, 0.25), Gaussian smearing of 0.02 eV and a dipole correction. Each gas is one molecule in a box, at the same cutoff. Structures were converged on r²SCAN+rVV10's own forces, to 0.03 eV/Å unless a doubt says otherwise, by our optimiser, in which a learned potential only chooses the next point. Each energy is then a single point with a search for lower electronic states, magnetic ones included. The values in HSE06-D3(BJ), rev-vdW-DF2, RPBE and ωB97M-V are such single points on r²SCAN+rVV10's structures, and not those methods' own minima or saddles. RPBE has no dispersion term, so can put a state that dispersion binds, as it does a large adsorbed molecule, far too high.", "search": "Paths were searched with the potential PET-MAD (PET-MAD-S 1.6, learned from r²SCAN without spin), with D3(BJ) added. From 1 choice of reacting atoms it relaxed 144 poses with the bonds half made, tried to climb from 19 of them to saddles, and drove the bonds from 10 other starts, and found 13 paths, repeats included. 3 of the lowest paths were then tried in DFT. The record gives one that runs downhill from the gas if there is one, and otherwise the lowest, preferring those without side reactions. Each saddle has a negative curvature in DFT, and was followed down on both sides. A lower path, or another reaction altogether, may exist. Any barrier between the gas and the path's start wasn't searched for in DFT.", "zero_point_terms": "They are harmonic, from the vibrations of 13 atoms at and around the reacting bonds, with all the others held. Each is for r²SCAN+rVV10's own states, and needn't suit a method whose value is between others.", "warnings": "The optimiser's points go through the program's interface for dynamics, which can warn of a trajectory's energy whenever the search jumps to an unrelated structure. A real change of electronic state at a given structure shows against its single point, and is then listed as a doubt."}, "known_errors": ["This sort of step hasn't been checked against measurements. Where 17 of our saddles' energies from the gas were set against experiments, mostly for small molecules on silicon and metals, r²SCAN+rVV10 was off by 0.38 eV on average (70% of their mean size), and too low in 16. On the same structures the error was 0.30 eV (55%) in rev-vdW-DF2, 0.28 eV (51%) in RPBE.", "In 94 random steps of this kind, a second search with two to four times the tries found a path more than 0.1 eV lower, or one with no barrier, in 6, where barriers averaged 1.0 eV. Six slower ones hadn't ended, and neither search can find a mechanism that wasn't among its routes.", "On our structures, mostly of non-metals, VASP's single points repeated 133 of r²SCAN+rVV10's barriers to 0.008 eV on average (1% of their mean size), and 159 reaction energies to 0.012 eV (1%). A finer k-mesh moved such values by under 0.01 eV on average (under 1%), and by 0.17 eV at most.", "Energies are electronic ones, extrapolated to no smearing, with no zero-point, thermal or entropy terms and no spin–orbit coupling. They hold for this slab and coverage, and the slab's size wasn't varied for this case."], "reacting_bonds": {"site_and_mechanism": "the molecule's H atom bonds to the surface group's C atom, and the rest of the molecule stays on the surface", "bonds_to_form": ["H131–C126"], "bonds_to_break": ["P130–H131", "Ga2–C126"], "pairs_that_the_search_drew_together": ["P130–Ga2"]}, "outcome": "One saddle was found on the path.", "values": [{"quantity": "barrier", "definition": "The energy of the saddle less that of the path's start.", "eV": {"r²SCAN+rVV10": 1.83, "HSE06-D3(BJ)": 1.89, "rev-vdW-DF2": 1.79, "RPBE": 1.89, "ωB97M-V": 2.19}, "agreement": "The slab's 4 methods with dispersion span 0.40 eV, or 22% of r²SCAN+rVV10's value.", "zero_point_term_to_add_eV": {"r²SCAN+rVV10": -0.1}}, {"quantity": "saddle's energy from the gas", "definition": "The energy of the saddle less that of the reactants apart. It's negative where the saddle lies below the gas's level.", "eV": {"r²SCAN+rVV10": 1.16, "HSE06-D3(BJ)": 1.12, "rev-vdW-DF2": 1.24, "RPBE": 1.75, "ωB97M-V": 1.59}, "agreement": "The slab's 4 methods with dispersion agree on the sign, and span 0.47 eV, or 41% of r²SCAN+rVV10's value. RPBE, without dispersion, has the same sign as r²SCAN+rVV10.", "zero_point_term_to_add_eV": {"r²SCAN+rVV10": -0.04}}, {"quantity": "reverse barrier", "definition": "The energy of the saddle less that of the path's end.", "eV": {"r²SCAN+rVV10": 2.16, "HSE06-D3(BJ)": 2.22, "rev-vdW-DF2": 2.11, "RPBE": 2.33, "ωB97M-V": 2.53}, "agreement": "The slab's 4 methods with dispersion span 0.42 eV, or 19% of r²SCAN+rVV10's value.", "zero_point_term_to_add_eV": {"r²SCAN+rVV10": -0.12}}, {"quantity": "adsorption energy", "definition": "The energy of the path's start less that of the reactants apart. It's negative where the gas binds, before it reacts. Only places near the reacting sites were searched.", "eV": {"r²SCAN+rVV10": -0.67, "HSE06-D3(BJ)": -0.77, "rev-vdW-DF2": -0.55, "RPBE": -0.14, "ωB97M-V": -0.6}, "agreement": "The slab's 4 methods with dispersion agree on the sign, and span 0.22 eV, or 33% of r²SCAN+rVV10's value. RPBE, without dispersion, has the same sign as r²SCAN+rVV10.", "zero_point_term_to_add_eV": {"r²SCAN+rVV10": 0.06}}, {"quantity": "reaction energy", "definition": "The energy of the products apart less that of the reactants apart. It's negative where the step releases energy. The surface after was relaxed from this path's end, and may not be in its lowest form.", "eV": {"r²SCAN+rVV10": -0.87, "HSE06-D3(BJ)": -0.96, "rev-vdW-DF2": -0.78, "RPBE": -0.66, "ωB97M-V": -0.79}, "agreement": "The slab's 4 methods with dispersion agree on the sign, and span 0.18 eV, or 21% of r²SCAN+rVV10's value. RPBE, without dispersion, has the same sign as r²SCAN+rVV10.", "zero_point_term_to_add_eV": {"r²SCAN+rVV10": 0.06}}, {"quantity": "reaction energy before anything leaves", "definition": "The energy of the path's end less that of the reactants apart.", "eV": {"r²SCAN+rVV10": -1.0, "HSE06-D3(BJ)": -1.11, "rev-vdW-DF2": -0.87, "RPBE": -0.59, "ωB97M-V": -0.93}, "agreement": "The slab's 4 methods with dispersion agree on the sign, and span 0.24 eV, or 24% of r²SCAN+rVV10's value. RPBE, without dispersion, has the same sign as r²SCAN+rVV10.", "zero_point_term_to_add_eV": {"r²SCAN+rVV10": 0.08}}, {"quantity": "desorption energy of what leaves", "definition": "The energy of the products apart less that of the path's end. It includes the surface's relaxation afterwards, and no barrier to it was searched for.", "eV": {"r²SCAN+rVV10": 0.13, "HSE06-D3(BJ)": 0.15, "rev-vdW-DF2": 0.09, "RPBE": -0.07, "ωB97M-V": 0.15}, "agreement": "The slab's 4 methods with dispersion agree on the sign, and span 0.06 eV, or 46% of r²SCAN+rVV10's value. RPBE, without dispersion, has the opposite sign to r²SCAN+rVV10.", "zero_point_term_to_add_eV": {"r²SCAN+rVV10": -0.02}}], "rate_constants": {"about": "log₁₀ of rates in s⁻¹ over one saddle at one site, by harmonic transition-state theory. Each takes its method's energies, and r²SCAN+rVV10's quantum vibrations of the atoms that the zero-point terms cover, with those under 50 cm⁻¹ raised to that. The spread is that of the methods with dispersion. It isn't the whole error, since tunnelling, other paths, anharmonic motion and the other atoms' entropy are left out. None is given where a barrier is too low for the theory, or from a molecule that the method binds by under 3kT. They haven't been checked against measurements, and aren't rates of growth or etching.", "tables": [{"of": "From the gas over the saddle. It's for a free site and an ideal gas at 1 Torr, and holds while adsorbed molecules mostly desorb again. None is given where they would mostly fill the site.", "rates": [{"celsius": 400, "log10_per_second": {"r²SCAN+rVV10": -6.8, "HSE06-D3(BJ)": -6.5, "rev-vdW-DF2": -7.4, "RPBE": -11.2, "ωB97M-V": -10.0}, "spread_in_decades": 3.5}, {"celsius": 550, "log10_per_second": {"r²SCAN+rVV10": -5.1, "HSE06-D3(BJ)": -4.9, "rev-vdW-DF2": -5.7, "RPBE": -8.7, "ωB97M-V": -7.8}, "spread_in_decades": 2.9}, {"celsius": 700, "log10_per_second": {"r²SCAN+rVV10": -4.0, "HSE06-D3(BJ)": -3.8, "rev-vdW-DF2": -4.4, "RPBE": -7.0, "ωB97M-V": -6.2}, "spread_in_decades": 2.4}]}, {"of": "From the path's start over the saddle. The molecule can desorb instead, so this doesn't rank gases by how readily they react.", "rates": [{"celsius": 400, "log10_per_second": {"r²SCAN+rVV10": -1.5, "HSE06-D3(BJ)": -1.9, "rev-vdW-DF2": -1.2, "RPBE": null, "ωB97M-V": -4.2}, "spread_in_decades": 3.0}, {"celsius": 550, "log10_per_second": {"r²SCAN+rVV10": 0.9, "HSE06-D3(BJ)": 0.5, "rev-vdW-DF2": 1.1, "RPBE": null, "ωB97M-V": -1.3}, "spread_in_decades": 2.4}, {"celsius": 700, "log10_per_second": {"r²SCAN+rVV10": 2.5, "HSE06-D3(BJ)": 2.2, "rev-vdW-DF2": 2.7, "RPBE": null, "ωB97M-V": 0.7}, "spread_in_decades": 2.0}]}]}, "states": {"about": "All of these are r²SCAN+rVV10's, unless a key names another method. An atom's number is its place in the cell, and a bonded neighbour is any atom within about 1.3 times the sum of the covalent radii, which at a saddle can be a mere contact. Energies count from the surface before the step, with any arriving gas far away. An imaginary wavenumber is from DFT's curvature along a direction that the optimiser's model gave, so its size is a lower limit. Stiff vibrations are the harmonic ones above 1300 cm⁻¹, of the atoms around the reacting bonds alone. A slab's gap and edges are those of the whole thin slab at its k-points, surface states and underside included, so they aren't the material's own. Those points omit Γ, so they can overstate even the slab's gap, and serve only to compare states. Where a molecule has no bound empty level, its LUMO is a state of its box. The dipole is the whole cell's, and is positive where its positive end is on top.", "in_order": [{"state": "the surface before the step", "is": "a minimum", "lengths_Å": {"Ga2–C126": 1.97}, "stiff_vibrations_per_cm": [1452, 1453, 2391, 3028, 3114, 3118], "bonded_neighbours_Å": {"Ga2": "C126 1.97, Ga11 2.53, Ga10 2.53, P3 2.53", "C126": "H129 1.09, H128 1.09, H127 1.09, Ga2 1.97"}, "bader_charges_e": {"Ga2": 0.69, "C126": -0.38}, "gap_eV": {"r²SCAN+rVV10": 1.47, "HSE06-D3(BJ)": 1.93}, "band_edges_from_the_vacuum_eV": {"r²SCAN+rVV10": {"highest_filled": -4.82, "lowest_empty": -3.34}, "HSE06-D3(BJ)": {"highest_filled": -5.0, "lowest_empty": -3.06}}, "dipole_e_Å": -0.19}, {"state": "the arriving gas", "is": "a molecule of PH₃", "lengths_Å": {"P130–H131": 1.42}, "stiff_vibrations_per_cm": [2395, 2403, 2405], "bonded_neighbours_Å": {"P130": "H131 1.42, H132 1.42, H133 1.42", "H131": "P130 1.42"}, "bader_charges_e": {"P130": 1.52, "H131": -0.51}, "homo_lumo_gap_eV": {"r²SCAN+rVV10": 6.77, "HSE06-D3(BJ)": 6.92}}, {"state": "the path's start", "is": "a minimum", "energy_eV": -0.67, "lengths_Å": {"H131–C126": 6.6, "P130–H131": 1.41, "Ga2–C126": 1.98, "P130–Ga2": 6.38}, "bonded_neighbours_Å": {"Ga2": "C126 1.98, Ga11 2.53, Ga10 2.54, P3 2.54", "C126": "H129 1.09, H128 1.09, H127 1.09, Ga2 1.98", "P130": "H132 1.41, H133 1.41, H131 1.41, Ga12 2.51", "H131": "P130 1.41"}, "bader_charges_e": {"Ga2": 0.68, "C126": -0.37, "P130": 1.6, "H131": -0.5, "sum over the atoms from the gas": 0.11}, "gap_eV": {"r²SCAN+rVV10": 1.48, "HSE06-D3(BJ)": 1.94}, "dipole_e_Å": 0.12, "other_bonds_since_the_reactants": "Ga12–P130 formed"}, {"state": "the saddle", "is": "a saddle", "energy_eV": 1.16, "lengths_Å": {"H131–C126": 1.47, "P130–H131": 1.76, "Ga2–C126": 2.21, "P130–Ga2": 3.79}, "angles_deg": {"P130–H131–C126": 160, "Ga2–C126–H131": 78}, "imaginary_wavenumber_per_cm": 1280, "bonded_neighbours_Å": {"Ga2": "C126 2.21, Ga11 2.46, Ga10 2.59, P3 2.50", "C126": "H127 1.09, H128 1.09, H129 1.11, Ga2 2.21", "P130": "H133 1.42, H132 1.44, H131 1.76, Ga12 2.51", "H131": "P130 1.76"}, "bader_charges_e": {"Ga2": 0.57, "C126": -0.42, "P130": 0.76, "H131": 0.18}, "gap_eV": {"r²SCAN+rVV10": 1.38, "HSE06-D3(BJ)": 1.8}, "dipole_e_Å": 0.08, "other_bonds_since_the_reactants": "Ga12–P130 formed"}, {"state": "the path's end", "is": "a minimum", "energy_eV": -1.0, "lengths_Å": {"H131–C126": 1.09, "P130–H131": 5.42, "Ga2–C126": 3.15, "P130–Ga2": 6.16}, "bonded_neighbours_Å": {"Ga2": "P3 2.50, Ga11 2.51, Ga10 2.52", "C126": "H127 1.09, H128 1.09, H131 1.09, H129 1.09", "P130": "H133 1.42, H132 1.42, Ga12 2.35", "H131": "C126 1.09"}, "bader_charges_e": {"Ga2": 0.38, "C126": -0.01, "P130": 0.69, "H131": -0.01}, "gap_eV": {"r²SCAN+rVV10": 1.44, "HSE06-D3(BJ)": 1.89}, "dipole_e_Å": -0.15, "other_bonds_since_the_reactants": "Ga12–P130 formed"}, {"state": "the surface after the step", "is": "a minimum", "lengths_Å": {"P130–Ga2": 6.17}, "stiff_vibrations_per_cm": [2350, 2368, 2392], "bonded_neighbours_Å": {"Ga2": "P3 2.50, Ga11 2.51, Ga10 2.52", "P130": "H133 1.42, H132 1.42, Ga12 2.35"}, "bader_charges_e": {"Ga2": 0.35, "P130": 0.69}, "gap_eV": {"r²SCAN+rVV10": 1.42, "HSE06-D3(BJ)": 1.86}, "band_edges_from_the_vacuum_eV": {"r²SCAN+rVV10": {"highest_filled": -4.9, "lowest_empty": -3.48}, "HSE06-D3(BJ)": {"highest_filled": -5.07, "lowest_empty": -3.21}}, "dipole_e_Å": -0.27, "other_bonds_since_the_reactants": "Ga12–P130 formed"}, {"state": "the leaving gas", "is": "a molecule of CH₄", "lengths_Å": {"H131–C126": 1.09}, "bonded_neighbours_Å": {"C126": "H128 1.09, H129 1.09, H127 1.09, H131 1.09", "H131": "C126 1.09"}, "bader_charges_e": {"C126": 0.02, "H131": -0.01}, "homo_lumo_gap_eV": {"r²SCAN+rVV10": 9.73, "HSE06-D3(BJ)": 10.18}}]}, "structures": {"about": "Positions in Å of the reacting groups and the atoms that hold them, with the vacuum along +z. The slab is periodic in its plane, so two bonded atoms may be printed a cell apart. The minima and saddles are r²SCAN+rVV10's.", "the path's start": "Ga2 7.82 6.45 15.27; P3 7.76 8.96 14.87; Ga10 5.82 5.82 13.84; Ga11 9.82 5.85 13.83; Ga12 12.41 5.77 13.61; C126 7.79 6.21 17.23; H127 7.81 5.15 17.46; H128 8.65 6.69 17.69; H129 6.88 6.64 17.66; P130 14.16 5.69 15.40; H131 14.30 6.74 16.34; H132 15.49 5.61 14.95; H133 14.18 4.60 16.31", "the saddle": "Ga2 8.04 6.47 15.01; P3 7.81 8.96 14.84; Ga10 5.80 5.80 13.92; Ga11 9.86 5.82 13.48; Ga12 12.35 5.80 13.65; C126 8.66 6.31 17.12; H127 8.82 5.35 17.60; H128 9.04 7.12 17.74; H129 7.56 6.46 17.16; P130 11.63 5.85 16.06; H131 9.94 6.24 16.41; H132 12.29 5.81 17.33; H133 11.37 4.45 16.02", "the path's end": "Ga2 7.89 6.48 14.69; P3 7.78 8.97 14.81; Ga10 5.64 5.80 13.79; Ga11 10.13 5.81 13.77; Ga12 12.67 5.76 13.86; C126 7.78 6.26 17.83; H127 7.77 5.25 18.24; H128 7.75 7.00 18.63; H129 6.90 6.39 17.20; P130 13.91 5.92 15.85; H131 8.70 6.40 17.26; H132 15.11 5.44 15.26; H133 13.55 4.63 16.32"}, "run_times": ["relaxations with the learned potential PET-MAD and D3(BJ) (129 atoms): 56 s on 8 vCPUs (Intel Xeon).", "search for the step's paths with the learned potential PET-MAD and D3(BJ) (133 atoms): 1,423 s on 16 vCPUs (AMD EPYC).", "r²SCAN+rVV10 relaxation in our DFT code, with the learned potential PET-MAD choosing the steps, 5 runs (128 to 133 atoms): 66 to 182 s each on 16 vCPUs (AMD EPYC, Intel Xeon, Intel Xeon 6975P-C).", "r²SCAN+rVV10 single point in our DFT code, with a search for lower electronic states, 8 runs (128 to 133 atoms): 133 to 544 s each on 16 vCPUs (AMD EPYC, Intel Xeon).", "r²SCAN+rVV10 relaxation of a molecule in our DFT code, with the learned potential PET-MAD choosing the steps, 3 runs (4 to 5 atoms): 12 to 22 s each on 8 vCPUs (AMD EPYC, Intel Xeon).", "r²SCAN+rVV10 single point of a molecule in our DFT code, with a search for lower electronic states, 2 runs (4 to 5 atoms): 15 to 16 s each on 8 vCPUs (AMD EPYC).", "r²SCAN+rVV10 search for saddles and their ends in our DFT code, with the learned potential PET-MAD choosing the steps (133 atoms): 4,690 s on 16 vCPUs (Intel Xeon).", "rev-vdW-DF2 single point of a molecule in our DFT code, with a search for lower electronic states, 2 runs (4 to 5 atoms): 9 to 10 s each on 8 vCPUs (AMD EPYC).", "RPBE single point of a molecule in our DFT code, with a search for lower electronic states, 2 runs (4 to 5 atoms): 6 s each on 8 vCPUs (AMD EPYC).", "HSE06-D3(BJ) single point of a molecule in our DFT code, with a search for lower electronic states, 2 runs (4 to 5 atoms): 10 s each on 8 vCPUs (AMD EPYC).", "ωB97M-V single point of a molecule in our DFT code, with a search for lower electronic states, 2 runs (4 to 5 atoms): 27 to 29 s each on 8 vCPUs (AMD EPYC).", "rev-vdW-DF2 single point in our DFT code, with a search for lower electronic states (129 atoms): 304 s on 16 vCPUs (Intel Xeon).", "RPBE single point in our DFT code, with a search for lower electronic states (129 atoms): 86 s on 16 vCPUs (AMD EPYC).", "HSE06-D3(BJ) single point in our DFT code, with a search for lower electronic states (129 atoms): 1,028 s on 16 vCPUs (AMD EPYC).", "a run of our DFT code that needed more memory, 2 runs (128 to 129 atoms): 971 to 1,296 s each on 16 vCPUs (AMD EPYC).", "ωB97M-V single point in our DFT code, with a search for lower electronic states (129 atoms): 3,975 s on 32 vCPUs (AMD EPYC 9755).", "rev-vdW-DF2 single points on 4 structures in our DFT code, with a search for lower electronic states (133 atoms): 916 s on 16 vCPUs (Intel Xeon).", "RPBE single points on 4 structures in our DFT code, with a search for lower electronic states (133 atoms): 1,079 s on 16 vCPUs (Intel Xeon).", "HSE06-D3(BJ) single points on 4 structures in our DFT code, with a search for lower electronic states (133 atoms): 5,820 s on 16 vCPUs (Intel Xeon 6975P-C).", "ωB97M-V single points on 4 structures in our DFT code, with a search for lower electronic states (133 atoms): 6,589 s on 32 vCPUs (AMD EPYC).", "r²SCAN+rVV10 force constants by finite differences in our DFT code, 5 runs (128 to 133 atoms): 706 to 4,093 s each on 16 vCPUs (AMD EPYC, Intel Xeon).", "r²SCAN+rVV10 force constants by finite differences in our DFT code, 2 runs (4 to 5 atoms): 36 to 53 s each on 8 vCPUs (AMD EPYC)."]}